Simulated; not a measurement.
{"formula": "BaSrCuO3", "space_group": "C2/m", "property": "lattice thermal conductivity", "of": {"temperature_K": 600}, "method": {"name": "the phonons' Boltzmann equation with three-phonon, four-phonon and isotope scattering but none by spins, and wave-like tunnelling between branches, on forces from r²SCAN", "program": "The DFT code, phono3py 4.13 and FourPhonon 1.3, with our own scripts for the force constants", "known_error": "In our test of r²SCAN near 300 K on 7 crystals with such strongly damped phonons, it was typically a factor of 1.4 from the measured value, and mostly too low. None of those was a metal or a magnet, or held hydrogen."}, "notes": ["Ba and Sr are ordered here on sites with like surroundings, over which a real sample may mix them at random. The conductivity is the ordered model's. Scattering by disorder is left out, so the disordered alloy's may be several times lower, above all where it mixes unlike masses.", "The conductivity is a mean over directions, for the perfect lattice as it is at 0 K, whether or not that survives to this temperature.", "The force constants were fitted to the forces in 58 randomly displaced supercells, with Born charges found by perturbation theory with PBEsol+U, on the crystal as relaxed in that, with a U of 7 eV on Cu.", "The strongest bonds set the cubic forces' share, which says little of a loosely held atom.", "The carriers' medians are weighted by the heat that each mode carries, and that of the free path needn't be the product of the other two. These medians follow whichever modes still carry the heat, so more scattering can raise them.", "Branches are counted from the lowest at each wavevector.", "The phonons' mesh has 910 wavevectors, and a listed mode's share of the heat is that of all its equivalent wavevectors together. The modes nearest Γ also stand for the longer waves that the mesh misses, so their shares, and those of the lowest frequencies, depend on the mesh.", "Tunnelling between branches is in the conductivity, and is left out of the shares of the heat and of the medians.", "The heat capacity and the diffusivity too are the vibrations' alone.", "Wavevectors q are in the reciprocal axes of the conventional cell.", "The remaining notes are on the crystal's structure and ground state.", "r²SCAN can choose the wrong magnetic order, or give one to a crystal that really has none."], "caution": "Some of these results are doubtful; see the notes after them.", "structure": {"cell": {"a": 13.33, "b": 4, "c": 7.347, "beta": 105.8}, "sites": [["Ba", "4i", 0.1452, 0, 0.0751], ["Sr", "4i", 0.1469, 0, 0.5707], ["Cu", "4i", 0.4992, 0, 0.7312], ["O", "4i", 0.0003, 0, 0.2686], ["O", "4i", 0.3474, 0, 0.6608], ["O", "4i", 0.3502, 0, 0.1903]], "relaxed_in": "r²SCAN", "starting_structure": "a calculated one from the Alexandria database"}, "values": {"conductivity_W_per_m_K": 2.8, "conductivity_by_axis_W_per_m_K": {"a": 2.9, "b": 3.2, "c": 2.2}, "isotopically_pure_conductivity_W_per_m_K": 2.8, "conductivity_in_100_nm_grains_W_per_m_K": 2.1, "conductivity_by_axis_within_one_100_nm_grain_W_per_m_K": {"a": 2.0, "b": 2.6, "c": 1.8}, "frequency_below_which_heat_is_carried_in_100_nm_grains_cm-1": {"50%": 71, "90%": 274}, "percent_of_heat_by_the_lowest_three_branches_in_100_nm_grains": 62, "lattice_thermal_diffusivity_mm2_per_s": 1.1, "isochoric_heat_capacity_MJ_per_m3_K": 2.54, "heat_carriers": {"median_free_path_nm": 16, "median_speed_km_per_s": 2.8, "median_lifetime_ps": 5.2, "percent_of_heat_capacity_that_carries_half_the_heat": 0.74}, "frequency_below_which_heat_is_carried_cm-1": {"50%": 56, "90%": 218}, "percent_of_heat_by_frequency_cm-1": {"0 to 50": 46, "50 to 100": 31, "100 to 150": 9, "150 to 200": 3, "200 to 250": 3, "250 to 300": 2, "300 to 350": 2, "over 350": 4}, "percent_of_heat_by_branch": {"1": 19, "2": 32, "3": 21, "4": 3, "5": 2, "6": 3, "7 to 36": 21}, "modes_that_carry_the_most_heat": [{"branch": 2, "at": "q = (1/5, 0, 0)", "equivalent_wavevectors": 2, "frequency_cm-1": 17, "speed_km_per_s": 3.2, "lifetime_ps": 220, "percent_of_heat": 6.4}, {"branch": 2, "at": "q = (0, 1/13, 0)", "equivalent_wavevectors": 2, "frequency_cm-1": 20, "speed_km_per_s": 3.2, "lifetime_ps": 98, "percent_of_heat": 4.2}, {"branch": 3, "at": "q = (1/5, 1/13, 0)", "equivalent_wavevectors": 4, "frequency_cm-1": 45, "speed_km_per_s": 5.3, "lifetime_ps": 13, "percent_of_heat": 2.4}, {"branch": 3, "at": "q = (0, 0, 1/7)", "equivalent_wavevectors": 2, "frequency_cm-1": 33, "speed_km_per_s": 4.9, "lifetime_ps": 24, "percent_of_heat": 2.3}, {"branch": 3, "at": "q = (1/5, 0, −1/7)", "equivalent_wavevectors": 2, "frequency_cm-1": 36, "speed_km_per_s": 4.8, "lifetime_ps": 20, "percent_of_heat": 1.8}, {"branch": 3, "at": "q = (1/5, 0, 0)", "equivalent_wavevectors": 2, "frequency_cm-1": 29, "speed_km_per_s": 5.5, "lifetime_ps": 18, "percent_of_heat": 1.6}, {"branch": 2, "at": "q = (0, 1/13, 1/7)", "equivalent_wavevectors": 4, "frequency_cm-1": 28, "speed_km_per_s": 2.9, "lifetime_ps": 26, "percent_of_heat": 1.5}, {"branch": 1, "at": "q = (1/5, 0, 0)", "equivalent_wavevectors": 2, "frequency_cm-1": 12, "speed_km_per_s": 2.4, "lifetime_ps": 85, "percent_of_heat": 1.4}], "heat_capacity_weighted_anharmonic_linewidth_percent_of_frequency": 6.1, "cubic_forces_at_classical_thermal_displacements_percent_of_harmonic": 25, "four_phonon_percent_of_heat_carrying_phonons_scattering": 9, "tunnelling_percent_of_conductivity": 14}, "ground_state": {"method": "r²SCAN", "program": "dft", "energy_above_hull_meV_per_atom": 7, "magnetic_order": "antiferromagnetic"}, "notes_on_the_results": {"notes": ["The forces are those of the antiferromagnetic state that was calculated, at 0 K. Its spins then have less symmetry than the crystal, so the fit averages the force constants over their domains, and misses the harmonic forces by 1.3%. Heat that the spins carry is left out, and so is their scattering of phonons. That scattering would lower the lattice's part, above all where the spins are disordered. In our test at 300 K, MnF₂, MnO and MnTe, and NiO and Fe₂O₃ with a U, came out at 0.7 to 1.4 times their measured conductivities, but Cr₂O₃ at 3.4 times.", "The conductivity would be 9% higher without four-phonon scattering, and 1% lower in the relaxation-time approximation.", "Our own correction for the longest sound waves, which phono3py's mesh samples poorly, gives 11% of the conductivity.", "The grains' walls are taken to scatter every phonon. The conductivity in grains includes 0.40 W/(m K) of tunnelling, which was calculated again with the walls' scattering added to the modes' widths. The values by axis within one grain include tunnelling.", "Tunnelling isn't calculated again for the mean values without four-phonon scattering and with one isotope of each element, but is held at 0.40 W/(m K).", "By the fitted force constants, the lowest optical mode at Γ is 84 cm⁻¹, moving the atoms mostly along b, with 96% of its kinetic energy on Ba; and the lowest mode of the waves that double the cell, at the zone-boundary point q = (1, 0, 0), is 57 cm⁻¹, moving the atoms mostly along c, with 40% of its kinetic energy on Ba, 24% on Cu, 22% on Sr and 15% on O. A mode can be low because its atoms are heavy, so these shares needn't show which atom is held most loosely.", "At 600 K its phonons are strongly damped. Heat then also shifts their frequencies, which is left out, and can change the value by a third or more.", "A separate calculation of its harmonic spectrum, by frozen waves, found no imaginary mode at its own wavevectors.", "The remaining notes are on the crystal's structure and ground state.", "Without a U, the gap in r²SCAN of a compound with moments on an open d shell can be several times too narrow."]}, "run_times": {"this_property": ["Drawing of randomly displaced supercells: 3 s on 4 vCPUs (AMD EPYC).", "r²SCAN single point, 62 runs (spin-polarised): from 19 s (72 atoms, 4 k-points) to 5.3 min (120 atoms, 12 k-points) on 16 vCPUs, summing to 2.4 h.", "PBEsol+U single point, 3 runs (24 atoms, spin-polarised): from 11 s (36 k-points) to 23 s (120 k-points) on 16 vCPUs, summing to 48 s.", "PBEsol+U single point, 2 runs (24 atoms, 18 k-points, spin-polarised, light settings): 15 to 16 s each on 4 vCPUs (AMD EPYC).", "PBEsol+U search for the lowest filling of the orbitals, 2 runs (24 atoms, 12 k-points, spin-polarised, light settings): 19 to 35 s each on 4 vCPUs (AMD EPYC).", "PBEsol+U relaxation (24 atoms, 36 k-points, spin-polarised, 5 steps): 29 s on 16 vCPUs (AMD EPYC).", "PBEsol+U single point with band energies, 2 runs (24 atoms, 120 k-points, spin-polarised): 35 s (bands at 69 k-points) and 59 s (bands at 78 k-points) on 16 vCPUs (AMD EPYC).", "PBEsol+U DFPT permittivity and Born charges with their ground state (24 atoms, 72 k-points, further k-points of its own for the field's response, spin-polarised): 2.9 min on 16 vCPUs (AMD EPYC).", "phono3py and FourPhonon, phonon Boltzmann transport with three-phonon scattering and randomly sampled four-phonon processes, after a fit of force constants to given forces (12 atoms, 910 three-phonon q-points): 7.7 min on 16 vCPUs (AMD EPYC).", "Together these used 42 vCPU-hours."]}}